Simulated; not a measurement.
{"formula": "Li2Au2GaGe", "space_group": "P-6m2", "property": "plasma frequency and Fermi velocity", "method": {"name": "r²SCAN", "program": "The DFT code and BoltzTraP2 26.3.1", "known_error": "In our tests on 28 metals, its plasma frequencies missed the measured ones by 13% in the median and were mostly too high, most of all in the magnets Fe and FeSn, at 1.7 and 2.6 times the measured."}, "notes": ["BoltzTraP2 interpolated the bands from 189 irreducible k-points. The sums over the Fermi surface are at 300 K, without spin–orbit coupling. The plasma frequency is Drude's, unscreened. All electrons are taken to have one mean free path λ, which isn't calculated. Correlations that make electrons heavier are left out."], "structure": {"cell": {"a": 4.446, "c": 5.72}, "sites": [["Li", "2g", 0, 0, 0.246], ["Au", "1c", "1/3", "2/3", 0], ["Au", "1f", "2/3", "1/3", 0.5], ["Ga", "1d", "1/3", "2/3", 0.5], ["Ge", "1e", "2/3", "1/3", 0]], "relaxed_in": "r²SCAN", "starting_structure": "a calculated one from the Open Quantum Materials Database"}, "values": {"plasma_frequency_eV": 6.92, "rms_fermi_velocity_1e5_m_per_s": 11.1, "resistivity_times_mean_free_path_1e-16_ohm_m2": 11.7, "lowest_plasma_frequency_eV": 6.72, "highest_plasma_frequency_eV": 7.32, "resistivity_times_mean_free_path_along_best_axis_1e-16_ohm_m2": 11.7, "resistivity_times_mean_free_path_along_worst_axis_1e-16_ohm_m2": 11.8}, "ground_state": {"method": "r²SCAN", "program": "dft", "energy_above_hull_meV_per_atom": 6, "magnetic_order": "none"}, "notes_on_the_results": {"notes": ["The plasma frequency is 6.72 eV in the ab plane and 7.32 along c, with a root mean square of 6.92. On their own k-mesh, these sums have 0.24 states per eV and atom at the Fermi level.", "The resistivity times λ is 11.7 × 10⁻¹⁶ Ω m² in the ab plane and 11.8 along c, with a harmonic mean of 11.7."]}, "run_times": {"this_property": ["r²SCAN single point with band energies, 3 runs (6 atoms, 567 k-points): from 13 s (bands at 80 k-points) to 29 s (bands at 320 k-points) on 4 vCPUs (Intel Xeon), summing to 60 s.", "BoltzTraP2, band interpolation and Boltzmann transport, 2 runs (6 atoms, 6 bands): 14 s (189 irreducible k-points) and 15 s (80 irreducible k-points) on 4 vCPUs (Intel Xeon).", "Together these used 5.9 vCPU-minutes."]}}